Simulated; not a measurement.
{"formula": "TiO2", "space_group": "Pnma", "property": "relaxed structure and formation energy", "method": {"name": "r²SCAN", "program": "dft", "known_error": "On oxides and halides in our tests, it missed measured formation enthalpies by 0.07 eV per atom and volumes by 1% on average. Its competing phases and elements may have used any of our builds. Put on one zero, their energies agreed within 0.13 meV per atom in nine of ten, but about one magnetic run in fifty ended in another state."}, "notes": ["DFT took every step of the relaxation. No distortion of lower symmetry was looked for, except any that an order of spins or orbitals brings, so the crystal may be unstable against one.", "The hull is built from a list of measured and predicted phases of these elements, in the same method. Most of those were relaxed by a learned potential and then loosely by DFT, which in a few left the potential's cell as it was.", "In our tests the cohesive energies of 22 transition metals missed by 0.4 eV per atom on average, and a compound carries its elements' errors in proportion.", "A label such as O1 counts that element's sites, in the structure's order.", "A crystal with this formula and space group has been made, but this one began from another, predicted structure, and needn't have the same arrangement of atoms.", "The formation energy is relative to ω-Ti (lower in r²SCAN than its usual form) and O₂ molecules.", "In a wide-gap oxide of Ti, V, Nb, Ta, Mo or W, the gap in r²SCAN is typically 0 to 15% below the measured edge of absorption, by our tests."], "caution": "Some of these results are doubtful; see the notes after them.", "structure": {"cell": {"a": 5.857, "b": 3.723, "c": 9.036}, "sites": [["Ti", "4c", 0.0061, 0.25, 0.1356], ["O", "4c", 0.5359, 0.25, 0.5829], ["O", "4c", 0.2736, 0.25, 0.2265]], "relaxed_in": "r²SCAN", "before_relaxation": {"source": "a calculated one from the Open Quantum Materials Database", "space_group": "Pnma", "cell": {"a": 5.416, "b": 3.742, "c": 8.327}, "sites": [["Ti", "4c", 0.1118, 0.25, 0.13], ["O", "4c", 0.4046, 0.25, 0.5698], ["O", "4c", 0.446, 0.25, 0.1817]]}}, "values": {"formation_energy_eV_per_atom": -3.259, "energy_above_hull_meV_per_atom": 67, "cohesive_energy_eV_per_atom": 6.71, "band_gap_eV": 3.56, "gap_is_direct": false, "least_direct_gap_eV": 3.76, "density_g_per_cm3": 2.69, "volume_Å3_per_atom": 16.42, "magnetic_order": "none", "dimensions_of_bonding": 3, "is_polar": false, "nearest_neighbours_Å": {"Ti–O": 1.77}, "neighbours": {"Ti": "5 O at 1.77 to 1.98 Å [distorted TiO₅ square pyramid]", "O1": "3 Ti (2 at 1.94 and 1 at 1.98 Å)", "O2": "2 Ti at 1.77 and 1.85 Å (165° apart)"}, "shortest_distances_of_other_pairs_Å": {"Ti–Ti": 3.08}, "lowest_mixture_of_other_formulas": [{"formula": "Ti9O17", "space_group": "P-1", "share_of_atoms": 0.963, "formation_energy_eV_per_atom": -3.296, "structure_is_from": "the Materials Project"}, {"formula": "O2", "space_group": "C2/m", "share_of_atoms": 0.037, "formation_energy_eV_per_atom": -0.028, "structure_is_from": "the Materials Project"}], "energy_above_that_mixture_meV_per_atom": -84}, "measured": ["Measured on TiO2 (phase not stated): band gap 3.2 eV.", "Measured on TiO2 (phase not stated): band gap 3.2 eV (pure).", "Measured on TiO2 (phase not stated): band gap 3.0 eV (bulk).", "Measured on TiO2 (phase not stated): cohesive energy 456 kcal/mol, or 6.59 eV per atom (total bonding energy per mole of formula units).", "Measured on TiO2 (phase not stated): cohesive energy 1913 kJ/mol (atomisation enthalpy at 298 K).", "Measured on TiO2 (phase not stated): cohesive energy 436 kcal/mol, or 6.3 eV per atom (298 K).", "Measured on TiO2 (rutile, P42/mnm): density 4.2 g/cm³ (293 K).", "Measured on TiO2 (tetragonal): density 4.25 g/cm³ (theoretical (fully dense)).", "Measured on TiO2 (α): density 4.14 g/cm³.", "Measured on TiO2 (phase not stated): formation enthalpy -944.7 kJ/mol (298 K).", "Measured on TiO2 (P42/mnm): formation enthalpy -943.9 kJ/mol (298 K, CODATA review of thermochemical data).", "Measured on TiO2 (anatase, I41/amd): smallest direct gap 3.98 eV (experiment quoted from earlier work).", "Measured on TiO2 (anatase, I41/amd): smallest direct gap 3.5 eV.", "Measured on TiO2 (P42/mnm): volume 10.39 Å³/atom (diffraction).", "Measured on TiO2 (P42/mnm): volume 10.38 Å³/atom (diffraction)."], "notes_on_the_results": {"notes": ["The crystal's relaxation moved far from the starting structure.", "Through its 5 O, Ti shares edges with 2 Ti, and corners with 4 Ti (Ti–O–Ti 148 to 165°).", "The crystal lies 67 meV per atom above another structure of this formula, a measured one (COD 7206075) in space group I4_1/amd. That structure has a formation energy of −3.326 eV per atom and 11.4 Å³ per atom, and is listed with 6 atoms in its primitive cell. On its own mesh of k-points, that structure's gap is 2.5 eV in r²SCAN.", "No moments survive from a start with parallel spins.", "The band gap is indirect, from a point near k = (0, 0.33, 0) to Γ. The least direct gap lies at Γ. Here k is in the reciprocal axes of the conventional cell."]}, "run_times": {"relaxation_and_ground_state": ["The learned potential PET-MAD, first guess at the structure, which DFT may not use (12 atoms): 14 s on 4 vCPUs (AMD EPYC).", "r²SCAN single point, 4 runs (12 atoms): from 9 s (48 k-points, spin-polarised) to 15 s (210 k-points) on 4 vCPUs (AMD EPYC), summing to 47 s.", "r²SCAN relaxation, 4 runs (12 atoms): from 9 s (36 k-points, 2 steps) to 23 s (36 k-points, 12 steps) on 4 vCPUs (AMD EPYC), summing to 69 s.", "r²SCAN single point with band energies, 3 runs (12 atoms, 48 k-points): from 5 s (bands at 7 k-points) to 20 s (bands at 85 k-points) on 4 vCPUs (AMD EPYC), summing to 34 s.", "Together these used 11 vCPU-minutes."]}}